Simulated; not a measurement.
{"formula": "Ba2In5As5", "space_group": "Pnma", "property": "infrared spectrum", "method": {"name": "r²SCAN+rVV10, from the harmonic vibrations at Γ and the Born charges, with the response to a field in r²SCAN", "program": "dft", "known_error": "In our tests of r²SCAN on 200 measured infrared and Raman lines of 41 crystals, half of the frequencies were within 1.6% and nine in ten within 7%, soft ones worst, but no intensity was compared with a measurement."}, "notes": ["By symmetry, the optical modes are 24Ag + 12B1g + 24B2g + 12B3g, seen in Raman spectra alone; 23B1u + 11B2u + 23B3u, seen in infrared spectra alone; and 12Au, seen in neither.", "The lines are at their harmonic, transverse frequencies. Stability away from Γ wasn't calculated. Only some are described one by one, mostly the strongest. Intensities are areas, averaged over directions and for a mole of the formula as it's written. A relative one has the largest as 100, and is null where symmetry forbids the line. Brackets give the direction of the field that is absorbed. Only the main shares of the kinetic energy are given. A line with no motion named may still stretch bonds."], "caution": "The crystal's structure or ground state is in some doubt; see the notes after the results.", "structure": {"cell": {"a": 17.584, "b": 4.295, "c": 18.008}, "sites": [["Ba", "4c", 0.0204, 0.25, 0.1213], ["Ba", "4c", 0.0423, 0.25, 0.631], ["In", "4c", 0.1577, 0.25, 0.312], ["In", "4c", 0.173, 0.25, 0.9418], ["In", "4c", 0.2894, 0.25, 0.6271], ["In", "4c", 0.3115, 0.25, 0.2791], ["In", "4c", 0.3291, 0.25, 0.9721], ["As", "4c", 0.0821, 0.25, 0.4429], ["As", "4c", 0.1036, 0.25, 0.8094], ["As", "4c", 0.3042, 0.25, 0.1259], ["As", "4c", 0.3861, 0.25, 0.5119], ["As", "4c", 0.3935, 0.25, 0.7367]], "relaxed_in": "r²SCAN+rVV10", "starting_structure": "a measured one from the Crystallography Open Database"}, "values": {"infrared_active_lines": 57, "strongest_line_cm-1": 169, "its_intensity_km_per_mol": 848, "total_intensity_km_per_mol": 3370, "highest_polar_longitudinal_frequency_cm-1": 216, "lines": [{"frequency_cm-1": 30, "symmetry": "Ag", "relative_intensity": null, "raman_active": true, "kinetic_energy": "In 62%, As 30%"}, {"frequency_cm-1": 82, "symmetry": "B3u (∥ a)", "relative_intensity": 11, "raman_active": false, "kinetic_energy": "Ba 45%, In 37%, As 18%"}, {"frequency_cm-1": 98, "symmetry": "B3u (∥ a)", "relative_intensity": 26, "raman_active": false, "kinetic_energy": "Ba 60%, In 23%, As 18%"}, {"frequency_cm-1": 132, "symmetry": "B1u (∥ c)", "relative_intensity": 22, "raman_active": false, "kinetic_energy": "As 64%, In 32%"}, {"frequency_cm-1": 169, "symmetry": "B1u (∥ c)", "relative_intensity": 100, "raman_active": false, "kinetic_energy": "As 66%, In 32%", "motion": "stretches In–As"}, {"frequency_cm-1": 172, "symmetry": "B3u (∥ a)", "relative_intensity": 32, "raman_active": false, "kinetic_energy": "As 72%, In 28%", "motion": "stretches In–As"}, {"frequency_cm-1": 175, "symmetry": "B2u (∥ b)", "relative_intensity": 46, "raman_active": false, "kinetic_energy": "As 67%, In 33%", "motion": "stretches In–As"}, {"frequency_cm-1": 179, "symmetry": "B2u (∥ b)", "relative_intensity": 62, "raman_active": false, "kinetic_energy": "As 71%, In 28%", "motion": "stretches In–As"}, {"frequency_cm-1": 190, "symmetry": "B2u (∥ b)", "relative_intensity": 19, "raman_active": false, "kinetic_energy": "As 71%, In 28%", "motion": "stretches In–As"}, {"frequency_cm-1": 213, "symmetry": "Ag", "relative_intensity": null, "raman_active": true, "kinetic_energy": "In 65%, As 35%", "motion": "stretches In–As"}], "all_absorbing_lines_cm-1": [32, 37, 46, 46, 51, 57, 58, 61, 63, 64, 65, 66, 68, 68, 73, 74, 76, 77, 79, 81, 82, 85, 90, 92, 98, 98, 106, 110, 132, 133, 138, 142, 155, 156, 159, 160, 162, 168, 169, 172, 174, 174, 175, 179, 180, 180, 183, 184, 190, 192, 192, 198, 202, 202, 205, 212, 213], "their_relative_intensities": [0, 0, 0, 0, 0, 0, 0, 1, 0, 0, 0, 0, 2, 6, 2, 2, 5, 0, 2, 2, 11, 0, 1, 5, 26, 1, 0, 0, 22, 0, 0, 0, 1, 1, 4, 1, 4, 1, 100, 32, 9, 1, 46, 62, 6, 7, 1, 0, 19, 4, 6, 0, 4, 1, 0, 0, 0]}, "ground_state": {"method": "r²SCAN+rVV10", "program": "dft", "energy_above_hull_meV_per_atom": 0, "magnetic_order": "none"}, "notes_on_the_results": {"notes": ["The Born charges, as means over directions and each element's atoms, are 3.18 for Ba, 2.09 for In and −3.36 for As.", "The remaining notes are on the crystal's structure and ground state.", "In r²SCAN+rVV10, a gap as narrow as this crystal's is often half the real one, or less."]}, "run_times": {"this_property": ["r²SCAN+rVV10 finite-difference Γ-point phonons with their ground state (48 atoms, 32 k-points): 2.7 h on 16 vCPUs (Intel Xeon).", "r²SCAN DFPT permittivity and Born charges with their ground state (48 atoms, 32 k-points, 720-point k-mesh for the field's response in a reduced basis): 39 min on 32 vCPUs (AMD EPYC).", "Together these used 63 vCPU-hours."]}}